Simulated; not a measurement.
{"formula": "LaNi2Pt", "space_group": "R-3m", "property": "optical response and colour of a metal", "method": {"name": "r²SCAN", "program": "dft", "known_error": "In our tests on 21 metals, its reflectance near 633 nm missed the measured one by 4 percentage points in the median, but by 19 to 28 in copper, TiN and AuAl₂, and in an earlier test by 38 in VN."}, "notes": ["The spectrum is that of independent particles, without local fields or spin–orbit coupling. The free electrons' damping isn't calculated, but taken as 0.1 eV. The transitions between bands are smeared by 0.1 eV, and their lifetimes, which would smooth peaks and dips, are left out.", "A reflectance is a flat surface's at normal incidence, and the colour is that of its mirror reflection in daylight. They and ε are means over polarisations. The film is free-standing and has that mean ε, and the sunlight is AM1.5G. The sphere is far smaller than the wavelength, and a value for a range is a mean over photon energy. The dip is the lowest clear local minimum from 390 to 750 nm, and its place is only rough.", "r²SCAN misplaces the f levels of La, so the transitions from or to them are unreliable.", "The lowest plasmon is taken as the first energy at which ε₁ rises through zero with an ε₂ under 2, or under 5 if that zero is sharp. The strongest peak of energy loss can lie far higher. Over 8 eV ε₁ often grazes zero, so the plasmon can be many eV wide, and another zero could have counted. Its energy hasn't been tested against measurement."], "values": {"unscreened_plasma_energy_of_free_electrons_eV": 4.55, "least_unscreened_plasma_energy_over_polarisations_eV": 2.7, "polarisation_of_plasmon_and_onset": "across c", "lowest_plasmon_eV": 22.57, "interband_onset_eV": null, "reflectance_percent": {"450 nm": 49, "550 nm": 51, "633 nm": 53, "650 nm": 54}, "permittivity_at_633_nm": {"ε1": 1.8, "ε2": 18}, "dip_in_reflectance": {"wavelength_nm": 500, "reflectance_percent": 47}, "interband_ε2": {"0.5 eV": 33, "0.75 eV": 24, "1 eV": 29, "1.25 eV": 21, "1.5 eV": 14, "2 eV": 17, "3 eV": 13, "5 eV": 7.4}, "colour_CIELAB": {"L*": 76, "a*": 3, "b*": 2, "C*": 3}, "sunlight_absorbed_by_an_opaque_piece_percent": 42, "daylight_through_a_10_nm_film_percent": 28, "width_of_hyperbolic_range_eV": 0.25, "absorption_of_a_small_sphere_in_water_um2_per_um3": {"400 to 700 nm": 17, "700 to 1350 nm": 4.5}, "mean_interband_ε2_from_800_to_2500_nm": 23}, "structure": {"cell": {"a": 4.298, "c": 13.938}, "sites": [["La", "3a", 0, 0, 0], ["Ni", "6c", 0, 0, 0.1865], ["Pt", "3b", 0, 0, 0.5]], "relaxed_in": "r²SCAN", "starting_structure": "a calculated one from the Alexandria database"}, "ground_state": {"method": "r²SCAN", "program": "dft", "energy_above_hull_meV_per_atom": 97, "magnetic_order": "none"}, "notes_on_the_results": {"notes": ["The free electrons' plasma energy is 4.55 eV (5.2 across c and 2.7 along c). The plasmon is given for light polarised across c, where the crystal conducts best. That polarisation's ε₁ first rises through zero at 2.65 eV, but with an ε₂ of 13 that is too damped to count as a plasmon. The lowest zero that is sharp, or has little loss, is the plasmon at 22.57 eV.", "Up to 8 eV, the mean ε₂ of the transitions between bands has local peaks of 17 at 1.9 eV and 4.4 at 6.9 eV. For light polarised across c, the ε₂ of the transitions between bands is already over 1 at 0.3 eV, the lowest energy that is looked at, so no onset is given. A clear window, in which it stays under 1 just above the plasmon, is looked for only where the plasmon lies under 5 eV.", "At 633 nm, by axis, ε is −3.5 + 12i across c and 12 + 29i along c. Depending on the polarisation, it reflects 52% across c and 55% along c, a contrast of 3 points.", "The absorption of a small sphere of it in water has no strong, clear peak between 0.5 and 5 eV, but rises to 75 μm² per μm³ by 5 eV. The sphere's plasmon needs ε₁ near −3.5 and a small ε₂.", "From 1.28 eV to 1.53 eV the crystal is hyperbolic: ε₁ is negative for one polarisation and positive for another, and in both larger in size than ε₂. The loss matters least at 1.40 eV, where ε is −21 + 17i across c and 25 + 10i along c. Its lower end is set by the negative ε₁, and just beyond it ε is −26 + 27i across c. Its upper end is set by the negative ε₁, and just beyond it ε is −13 + 13i across c."]}, "run_times": {"this_property": ["r²SCAN single point with independent-particle optics (4 atoms, 800 k-points, 84 bands, k·p interpolation between the k-points): 86 s on 4 vCPUs (Intel Xeon)."]}}